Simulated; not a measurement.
{"formula": "Y2FeCoSi2", "space_group": "P-4m2", "property": "orbital make-up of the electronic states", "method": {"name": "r²SCAN, with Löwdin's projections of the states", "program": "our DFT code", "known_error": "In our tests on 61 crystals, our DFT code and VASP agreed within 0.05 eV on a centre and 1 point on a share nine times in ten, but another choice of orbitals often changes a share by 10 to 60% of itself, and typically moves a centre by 0.1 eV, or by 0.3 for an early metal's d and 0.7 for a metal's p."}, "notes": ["Our DFT code projects the states on free atoms' orbitals, made orthogonal by Löwdin's method, and our own script averages over energy, so counts and shares are approximate.", "A shell's centre is the mean energy of the middle 80% of its filled states, over all its element's atoms, and its marks are the means around their 10% and 90% points. Its count includes its share of the bonds, so a formally empty shell has one too.", "Energies are from the Fermi level, and states are counted down to −12 eV, or −17 for Y 4d and Si 3p. A shell may have gaps between its marks, so its centre is a mean and needn't be a level. Weight in a distant band can pull a mark far out, and the centre too.", "Densities of states are of both spins, and are converged to about 5%, except beside narrow peaks and in dips. Those at the Fermi level are averaged over about 0.1 eV, so beside a steep edge they take in its tail.", "The rest of the states lies in shells that aren't named, such as most elements' outer s, or in no orbital, as between the atoms. Most metals' empty p shells aren't projected on, so their neighbours' counts and shares take in part of that weight.", "The d shell of Y is wide enough to take in part of the neighbours' states, so its weight in the filled states and at the Fermi level can be too high.", "The remaining notes are on the crystal's structure and ground state.", "r²SCAN puts the magnetic metals Cr, Fe and Co too low in energy beside many of their compounds, so one that has been made can seem unstable, most of all where that element is among its competing phases.", "r²SCAN can give a metal moments that are too large, or that the real one lacks, and can choose the wrong order."], "structure": {"cell": {"a": 4.023, "c": 6.545}, "sites": [["Y", "2g", 0, 0.5, 0.3194], ["Fe", "1a", 0, 0, 0], ["Co", "1b", 0.5, 0.5, 0], ["Si", "2g", 0, 0.5, 0.8163]], "relaxed_in": "r²SCAN", "starting_structure": "a calculated one from the Open Quantum Materials Database"}, "values": {"filled_shells": {"Y 4d": {"electrons_per_atom": 2.2, "centre_eV": -2.17, "lower_mark_eV": -6.7, "upper_mark_eV": -0.3}, "Fe 3d": {"electrons_per_atom": 7.0, "centre_eV": -1.88, "lower_mark_eV": -3.8, "upper_mark_eV": -0.5}, "Co 3d": {"electrons_per_atom": 7.9, "centre_eV": -2.17, "lower_mark_eV": -3.8, "upper_mark_eV": -0.9}, "Si 3p": {"electrons_per_atom": 3.1, "centre_eV": -3.15, "lower_mark_eV": -4.9, "upper_mark_eV": -1.2}}, "states_at_the_fermi_level_per_eV_per_atom": 0.52, "mean_states_per_eV_per_atom_in_ranges_from_the_fermi_level": {"−1.5 to 0 eV": 0.97, "−0.3 to 0 eV": 0.59, "0 to 0.3 eV": 0.47, "0 to 1.5 eV": 0.65}, "shares_at_the_fermi_level_percent": {"Y 4d": 44, "Fe 3d": 24, "Si 3p": 13, "Co 3d": 9, "the rest": 9}, "states_at_the_fermi_level_per_eV_per_atom_of_its_element": {"Y 4d": 0.68, "Fe 3d": 0.76, "Co 3d": 0.29, "Si 3p": 0.19}}, "ground_state": {"method": "r²SCAN", "program": "our DFT code", "energy_above_hull_meV_per_atom": 44, "magnetic_order": "ferrimagnetic"}, "notes_on_the_results": {"notes": ["Within 1.5 eV of the Fermi level the density of states, per eV and atom and averaged over about 0.1 eV, is highest (1.41) at −1.20 eV. It stays above half of that from −2.08 to −0.33 eV, which reaches beyond those 1.5 eV. Within 1.5 eV of the Fermi level it is lowest (0.41) at +0.30 eV."]}, "run_times": {"this_property": ["Our DFT code, r²SCAN single point with density of states (6 atoms, 486 k-points, 2,560-point k-mesh for the density of states, spin-polarised): 38 s on 16 vCPUs (AMD EPYC)."]}}